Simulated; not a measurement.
{"formula": "Co2TiGa", "space_group": "Fm-3m", "property": "phonon-limited electrical resistivity", "method": {"name": "An attempt at harmonic phonons and their coupling to each spin's electrons by linear response in PBEsol, without spin–orbit coupling, and then at the Boltzmann equation with the spins held as they came out, whose result our own script scales to the converged plasma energies", "program": "dft"}, "notes": ["Magnons and disorder of the spins are left out. They add to the resistivity and mix the two spins' currents, the more so the nearer the ordering temperature is, which isn't calculated here.", "These numbers are for spins that are held in order, which can itself make directions differ. If the real crystal orders only below 300 K, or not at all, then at 300 K its current isn't polarised, and any disordered moments may scatter more than the phonons do.", "It's in PBEsol since the DFT code's linear response in r²SCAN doesn't take magnets.", "The remaining notes are on the crystal's structure and ground state.", "r²SCAN can give a metal moments that are too large, or that the real one lacks, and can choose the wrong order."], "caution": "Some of these results are doubtful; see the notes after them.", "structure": {"cell": {"a": 5.817}, "sites": [["Co", "8c", 0.25, 0.25, 0.25], ["Ti", "4a", 0, 0, 0], ["Ga", "4b", 0.5, 0.5, 0.5]], "relaxed_in": "r²SCAN", "starting_structure": "a measured one from the Crystallography Open Database"}, "values": {"resistivity_300K_microohm_cm": null}, "measured": ["The measured Curie temperature is 128 K (quoted by Gonçalves et al., arXiv:1612.07071, 2016)."], "ground_state": {"method": "r²SCAN", "program": "dft", "energy_above_hull_meV_per_atom": 0, "magnetic_order": "antiferromagnetic"}, "notes_on_the_results": {"notes": ["No value is given. PBEsol loses or turns 51% of its moments, so the response would be of another state than the ground state's. Either state may be the real one.", "The run's numbers follow all the same. They may be far off.", "The DFT code relaxed the crystal again in PBEsol, starting from the ground state's magnetic order, where its volume is 3.3% smaller. The moments within its atoms' spheres are 51% below the ground state's. Linear response gave its harmonic phonons and their coupling to each spin's electrons, on a mesh that stands for a supercell 11 Å wide.", "With the spins held as they came out, the Boltzmann equation gives a perfect crystal 30.5 μΩ cm from phonons at 300 K, as the inverse of its mean conductivity. It is 27.7 in the plane of a and b, and 38.2 along c. The mean free path, weighted by the current, is 5.71 nm.", "Carriers, in PBEsol: those of each spin have a plasma energy of 2.19 eV and 0.29 states per eV per atom, with λ = 0.21 and λ_tr = 0.28. λ_tr counts each collision by how much it turns the current.", "The two spins conduct alike along every direction, so the current isn't polarised.", "By Drude's formula, the resistivity is scaled from the plasma energies on the Fermi surface's mesh to the converged ones. On half as many points along each axis of that mesh, it differs by up to 3%. For any spin that carries much of the current, the full mesh's density of states is within 3% of the converged one. The phonons' own mesh wasn't refined. At q = (0.5, 0.5, 0), q = (0.5, 0.5, 0.5), q = (1, 0, 0) and q = (1, 0, 0.5) in the reciprocal axes of the cell that is given, where a distortion would double the magnetic cell, the phonons are merely interpolated, so an instability there could be missed.", "The remaining notes are on the crystal's structure and ground state.", "In its magnetic order, a distortion strains the crystal by up to 2.5%, which is averaged out in the structure that is given."], "on_the_method": {"known_error": "It leaves out magnons and disorder of the spins, and in our tests it gave 0.24 to 0.79 times the measured resistivities of seven magnets that are ordered at 300 K, and Fe's current a polarisation of 21%, against 77% measured in a film (arXiv:2412.20531). Those runs had passed the checks that this one failed."}}, "run_times": {"this_property": ["PBEsol single point, 2 runs (8 atoms, spin-polarised): 8 s (96 k-points) and 20 s (864 k-points) on 4 vCPUs (AMD EPYC).", "PBEsol relaxation (8 atoms, 392 k-points, spin-polarised, 5 steps): 23 s on 4 vCPUs (AMD EPYC).", "PBEsol DFPT electron–phonon coupling with its ground state and Boltzmann resistivity (8 atoms, 486 k-points, 18-point q-mesh, 9,216-point fine k- and q-mesh, spin-polarised): 30 min on 60 vCPUs (Intel Xeon).", "Together these used 30 vCPU-hours."]}}